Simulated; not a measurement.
{"formula": "SbAsTeSe2", "space_group": "R3m", "property": "point defect", "of": {"defect": "F on Se's site", "site": ["Se", "3a", 0, 0, 0.3875]}, "method": {"name": "r²SCAN+rVV10 supercell at one k-point, searched from several starting structures in PBEsol, corrected for its size, and set against HSE06's band edges", "program": "VASP 6.6.1, with our DFT code for the band edges and the permittivity, and pydefect 0.10.1 for the correction"}, "notes": ["F₂ is taken as no richer than at 1000 K and 1 bar, and all else is at 0 K.", "Only the nearest neighbours are listed, so longer bonds may be left out.", "The remaining notes are on the crystal's structure and ground state.", "The ground state's two gaps alone don't show whether spin–orbit coupling has inverted the bands.", "Without spin–orbit coupling, a narrow gap in r²SCAN+rVV10 of a compound of Sb, Te, Hg or Tl can be too wide as well as too narrow.", "With spin–orbit coupling a gap in r²SCAN+rVV10 is usually too narrow, unless the bands are inverted, so it needn't be nearer the real one than the gap without."], "values": {"host_band_gap_eV": 0.48, "stable_charges": [1, 0], "transition_levels": [{"charges": "+1/0", "above_valence_band_eV": 0.48, "below_conduction_band_eV": 0.0, "kind": "shallow donor"}], "formation_energy_with_fermi_level_at_valence_band_top_eV": {"+1": 0.57, "0": 1.06, "-1": 1.68}, "formation_energy_with_fermi_level_in_mid_gap_eV": 0.82, "growth_for_these_energies": {"favours_the_defect": "most", "chemical_potentials_from_elements_at_0_K_eV": {"F": -3.22, "Se": -0.23}, "in_equilibrium_with": ["the phases into which the crystal would decompose, in its place", "elemental As", "solid As₂Se₃ from the Materials Project", "solid Sb₂Se₃ from the Materials Project", "solid SbF₃ from the Materials Project"]}}, "structure": {"cell": {"a": 3.994, "c": 29.117}, "sites": [["Sb", "3a", 0, 0, 0], ["As", "3a", 0, 0, 0.2115], ["Te", "3a", 0, 0, 0.8235], ["Se", "3a", 0, 0, 0.3875], ["Se", "3a", 0, 0, 0.6035]], "relaxed_in": "r²SCAN+rVV10", "starting_structure": "a calculated one, made by putting other elements into a structure from the Materials Project or the Crystallography Open Database and relaxing it with the learned potential PET-OMat"}, "ground_state": {"method": "r²SCAN+rVV10", "program": "our DFT code", "energy_above_hull_meV_per_atom": 6, "magnetic_order": "none"}, "notes_on_the_results": {"notes": ["Charges from +1 to −1 were calculated, in a supercell of 50 atoms whose images lie 10.6 Å apart. There, at one mean-value k-point, away from Γ, VASP relaxed 13 defect structures with PBEsol, and then, with r²SCAN+rVV10, the best at each charge that the defect held. A relaxation stops, often at its first step in the second functional, once it is predicted to gain under 4 meV more in the first or 8 meV in the second, and that gain is counted. One that runs out of steps may have up to 50 meV left. The size correction (after Kumagai and Oba) uses a static permittivity of 20 to over 200 by axis, from our DFT code's perturbation theory with r²SCAN. That functional gives this crystal a direct gap of only 0.30 eV, so the permittivity is a rough one, from a coarse k-mesh that avoids the points of high symmetry. Of two sites it is on the one that is lowest at a charge of +1, by 0.07 eV in PBEsol. Its other charges were started only there, and on another site its levels may differ.", "Aligned by the mean electrostatic potential, HSE06's valence-band top lies 0.11 eV below r²SCAN+rVV10's, and its conduction-band bottom 0.10 eV above r²SCAN+rVV10's, whose gap is 0.27 eV with the supercell's settings. These values leave out spin–orbit coupling, which narrows the ground state's gap by 0.13 eV. Unless it is said below, a deep level stays put while those edges move, so its depth changes by that edge's shift.", "The level (+1/0) is shallow: no deeper state of its electron was found by a search that began in PBEsol, and a hydrogen-like model with a calculated band mass of 0.14 free-electron masses binds it by under 0.01 eV. No negative state was found to be stable in the gap (though the crossing (+1/−1) lies only 0.07 eV inside the conduction band).", "At a charge of +1, it has 3 Sb at 2.08 to 2.94 Å, where Se had 3 Sb at 2.79 Å, and lies 0.7 Å off the site.", "At a charge of −1 it or the atoms near it can rearrange, but the best such structure that was found misses being stable by 0.14 eV where it comes nearest: it has 1 Sb at 2.00 Å, where Se had 3 Sb at 2.79 Å (of which 2 Sb are now 3.59 Å away), and lies 1.2 Å off the site, and one Sb atom has moved 0.8 Å towards the defect's site.", "These energies put the crystal 6 meV per atom above its competing phases of other formulas, which is within the functional's error, so it is taken as level with them, which narrows the chemical potentials' range or fixes them.", "At a charge of −1 the extra electrons spread widely from each of the search's usual starting structures that settled in PBEsol, whose conduction band lies too low. So four distorted starting structures were relaxed again at a k-point where that band lies 0.41 eV higher. The lowest structure that kept those electrons localised was relaxed in r²SCAN+rVV10 at the usual k-point, and kept them there too."], "on_the_method": {"known_error": "Twenty donors' levels were 0.15 eV from measured ones on average, but the seven deeper than 0.1 eV were 0.4 off and the worst 1.4; formation energies were 0.5 eV off for Schottky and Frenkel pairs, nearly all in halides, and a like calculation of neutral oxygen vacancies was 0.8 eV off."}}, "run_times": {"this_property": ["Our DFT code, r²SCAN single point, 2 runs (5 atoms): 6 s (100 k-points) and 8 s (392 k-points) on 4 vCPUs (AMD EPYC).", "Our DFT code, r²SCAN single point with band energies, 3 runs (5 atoms, 200 k-points): from 6 s (bands at 3 k-points) to 18 s (bands at 104 k-points) on 4 vCPUs (AMD EPYC), summing to 32 s.", "Our DFT code, HSE06 single point with band energies (5 atoms, 121 k-points, bands at 6 k-points): 71 s on 16 vCPUs (Intel Xeon).", "Our DFT code, r²SCAN single point with band energies (5 atoms, 169 k-points, bands at 4 k-points): 5 s on 4 vCPUs (AMD EPYC 9R45).", "Our DFT code, r²SCAN DFPT permittivity and Born charges with their ground state (5 atoms, 100 k-points): 3.9 min on 4 vCPUs (AMD EPYC 9R45).", "Our DFT code, r²SCAN DFPT Γ-point phonons with their ground state (5 atoms, 100 k-points): 17 min on 4 vCPUs (Intel Xeon Platinum 8375C).", "pydefect, finite-size charge corrections, 12 runs: 2 to 4 s each on 4 vCPUs (AMD EPYC), summing to 34 s.", "Its runs, timed or not, include those on the perfect crystal, and any on an element, but not those behind its hull of competing phases."]}}